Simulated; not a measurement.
{"formula": "Sr2RuTaO6", "space_group": "Fm-3m", "property": "Bader charges", "method": {"name": "r²SCAN, with Bader's analysis of the density", "program": "our DFT code", "known_error": "In our tests on over 100 crystals, our DFT code's and VASP's mean charges of an element differed by 0.01 e in the median, and by about 0.3 e at most, in perchlorates, where our DFT code's match a calculation with all the electrons."}, "notes": ["A Bader charge is not an oxidation state: in a salt it's usually smaller, and in an alloy it also counts how the atoms share the space.", "Our own script averages the atoms' charges, and gives any maximum of the density on a bond between two like atoms of a non-metal or metalloid to those atoms.", "Electrons between the atoms, as in an electride, count as an atom's unless the density has a maximum there.", "The values leave out spin–orbit coupling.", "The remaining notes are on the crystal's structure and ground state.", "Without a U, r²SCAN can turn an insulating oxide or halide with moments into a metal.", "The magnetic orders were compared without spin–orbit coupling, which is strong on Ru, and can change which is lowest.", "r²SCAN can give a metal moments that are too large, or that the real one lacks, and can choose the wrong order."], "caution": "The crystal's structure or ground state is in some doubt; see the notes after the results.", "structure": {"cell": {"a": 7.965}, "sites": [["Sr", "8c", 0.25, 0.25, 0.25], ["Ru", "4a", 0, 0, 0], ["Ta", "4b", 0.5, 0.5, 0.5], ["O", "24e", 0.2527, 0, 0]], "relaxed_in": "r²SCAN", "starting_structure": "a calculated one from the Alexandria database"}, "values": {"mean_charges_e": {"Sr": 1.64, "Ru": 1.61, "Ta": 2.9, "O": -1.3}, "mean_basin_volumes_Å3": {"Sr": 16.1, "Ru": 11.1, "Ta": 8.8, "O": 12.4}}, "ground_state": {"method": "r²SCAN", "program": "our DFT code", "energy_above_hull_meV_per_atom": 20, "magnetic_order": "ferromagnetic"}, "notes_on_the_results": {"notes": ["The remaining notes are on the crystal's structure and ground state.", "The Ru ions lie on a symmetry axis and, by a rough count from the net moment, may have their d level partly filled. Uniform strains that split it led to no clearly lower state, but no run started from a Jahn–Teller distortion that alternates from ion to ion. So r²SCAN could have missed a gap that needs such a distortion, or an order of the orbitals or charges."]}, "run_times": {"this_property": ["Our DFT code, r²SCAN single point with Bader charges (10 atoms, 1,024 k-points, spin-polarised): 22 s on 4 vCPUs (Intel Xeon)."]}}